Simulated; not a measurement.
{"fragment": "Ir(CH3C(O)CHC(CH2)O)", "formula": "IrC5H6O2", "face": "IrAl(110)", "about": "Part of a network of reactions for the thermal atomic layer deposition of IrAl on itself. The slab was cut from the crystal at rev-vdW-DF2's lattice (a = 3.006 Å), and is 6.5 Å thick, with its lowest 50% of atoms held and Al and Ir outermost. In rev-vdW-DF2 it had the lowest surface energy, by only 1 to 3%, of 8 endings of 5 low-index faces that aren't polar, each in its smallest cell, at chemical potentials midway between those of the film's equilibria with its two neighbouring solids. In rev-vdW-DF2's tests of this slab with Cl, CO and an adatom, a finer k-mesh than the energies' moved an energy of adsorption by up to 0.04 eV (2.2%), a wider cell (where the site was the same) by 0.02 eV (1.0%), and more held layers by 0.08 eV (4.1%), where the percentages are of those energies' mean size.", "method": "Plane-wave PAW DFT. rev-vdW-DF2 made the structures and vibrations, from starts that learned potentials proposed, and r²SCAN+rVV10, optB88-vdW and RPBE are single points on those structures. optB88-vdW is close kin to rev-vdW-DF2, so their agreement shows little, and RPBE has no dispersion, so it binds large fragments too weakly. A star marks what is adsorbed. Each fragment is alone in its cell on a clean face, where a film that grows is crowded and rough. Energies are electronic, with no zero-point energy unless they say so. The slab is Al32Ir32, with its lowest 32 atoms held, in a cell of 1.02 nm² by 25 Å, with a dipole correction. Its k-mesh is 2×2 shifted for structures and 3×3 for energies, which are extrapolated from a Gaussian smearing of 0.2 eV. Each energy had a search for lower electronic states. rev-vdW-DF2's also tested for a magnet, and the other methods have spin only where it found one. Free molecules and solids were relaxed in rev-vdW-DF2 too, in cells and meshes of their own, and each method has one cutoff for them and the slab. Atoms count as bonded within 1.22 times the sum of their covalent radii plus 0.1 Å, and hollows of different stacking aren't told apart. Wavenumbers are with the slab held still, so by the reduced mass the stretch of a bond to one of its atoms is too low, by up to about half where that atom is much the lighter.", "search": "The learned potential PET-MAD relaxed 112 starts, which were made by docking it at random sites. It then tried 96 changes to the lowest. Another learned potential relaxed 144 more starts. DFT relaxed 6 of the proposed structures. Its state came from none of those searches' starts, but from a second search or a saddle's descent.", "known_errors": ["Against 9 binding energies of H, O and small molecules on Ru, Rh and Ir, derived from measurements, the mean absolute error was 0.33 eV (29% of the mean size) in rev-vdW-DF2, 0.49 (43%) in r²SCAN+rVV10, 0.33 (29%) in optB88-vdW and 0.29 (25%) in RPBE. In rev-vdW-DF2, all of them were too strong. RPBE's error is mostly that of NH₃ and two alkanes, which it binds too weakly or not at all. In rev-vdW-DF2, 7 differences between them of over 0.2 eV (0.61 on average) were 25% off, and 100% had the right sign. So rev-vdW-DF2 missed our pass mark (0.2 eV and 25%, with differences under 50% off and 85% right in sign). Trends between faces are barely tested. No measured case had a halogen, a precursor or a large ligand, or was on Mo or a compound.", "In all 26 whole reactions that were checked against tabulated enthalpies (of metal halides, carbonyls and RuO₄), all four methods put the way from the gaseous precursor to the film too far uphill, by a mean 1.6 to 1.9 eV a molecule (47% to 57% of the mean size). Their spread doesn't show this error, and how it's shared among the steps is unknown.", "A random 75 early fragments were searched again, about three times as hard and from another seed. In rev-vdW-DF2 that found a state over 0.1 eV lower (3% of a mean formation energy) in 6 of them, by at most 0.8 eV. The larger ones among them had had about 50 to 65 starts on PET-MAD, where later ones have 112."], "first_starts_that_became_something_else_on_PET-MAD": {"IrH(CH3C(O)CC(CH2)O)*": 1, "Ir* + CH3C(O)CHC(CH2)O*": 1}, "formation_energy_eV": {"reaction": "Ir(solid) + 5 CH4(g) + 2 H2O(g) → Ir(CH3C(O)CHC(CH2)O)* + 9 H2(g)", "rev-vdW-DF2": 5.72, "r²SCAN+rVV10": 6.33, "optB88-vdW": 5.46, "RPBE": 8.03, "range": "2.57 eV, 40% of their mean size (0.87 eV without RPBE)", "signs": "agree"}, "in_rev-vdW-DF2": {"bonded": "Ir to 2 Al and 2 Ir; O to 1 Al; C to 1 Ir (×2); O to 1 Al and 1 Ir", "bonds_to_the_slab_Å": {"Ir1–Al(s)": [2.27, 2.51], "Ir1–Ir(s)": [2.58, 2.77], "O6–Al(s)": [1.88], "C7–Ir(s)": [2.21], "C9–Ir(s)": [2.2], "O14–Al(s)": [1.93], "O14–Ir(s)": [2.26]}, "own_bonds_Å": {"Ir1–C2": 2.13, "C2–C5": 1.47, "C5–O6": 1.31, "C5–C7": 1.45, "C7–C9": 1.51, "C9–C10": 1.51, "C9–O14": 1.38}, "bader_charge_e": -2.3, "bader_charges_e": {"Ir1": -0.87, "C2": -0.16, "C5": 0.67, "O6": -1.3, "C7": -0.11, "C9": 0.45, "C10": 0.03, "O14": -1.21}, "work_function_eV": {"clean": 5.22, "with_it": 4.42}, "d_band_centre_of_the_bonded_atoms_when_clean_eV": -1.69, "largest_move_of_a_slab_atom_Å": 0.4, "poses_and_their_eV_above_it_on_the_structures_mesh": [["Ir to 2 Al and 2 Ir; O to 1 Al; C to 1 Ir (×2); O to 1 Al and 1 Ir", 0.0], ["Ir to 2 Al and 2 Ir; O to 1 Al and 1 Ir; C to 1 Ir", 0.09], ["Ir to 1 Al and 2 Ir; O to 1 Al and 1 Ir; C to 1 Ir (×2); O to 1 Al", 0.1], ["Ir to 1 Al and 2 Ir; C to 1 Ir (×2); C to 1 Al; O to 1 Al", 0.22], ["Ir to 2 Al and 2 Ir; C to 1 Ir (×2); C to 1 Al; O to 1 Al", 0.31], ["Ir to 2 Al and 2 Ir; C to 1 Ir; O to 1 Al", 0.42]], "structure_Å": "Ir1 0.00 0.00 1.46; C2 0.53 1.42 2.96; H3 1.30 0.91 3.56; H4 -0.38 1.62 3.54; C5 1.08 2.61 2.29; O6 2.36 2.65 2.02; C7 0.29 3.77 1.93; H8 -0.67 3.83 2.46; C9 1.00 5.10 1.89; C10 1.88 5.51 3.05; H11 2.69 4.79 3.20; H12 1.26 5.54 3.96; H13 2.31 6.51 2.87; O14 0.19 6.13 1.46; Al(s) -1.06 -1.84 0.12; Al(s) 0.97 1.03 -0.32; Ir(s) -1.81 0.81 -0.18; Ir(s) 1.62 -1.52 -0.19; Al(s) 2.75 3.29 0.30; Ir(s) -0.09 3.38 -0.21; Ir(s) 1.70 5.60 -0.14; Al(s) -1.09 5.83 0.04"}, "run_times": ["a search for a fragment's poses with the learned potential PET-MAD (78 atoms): 528 s on 16 vCPUs (AMD EPYC).", "relaxations with a learned potential, and not DFT (78 atoms): 29 s on one shared H100.", "rev-vdW-DF2 relaxation of a slab, 7 runs (64 to 78 atoms): 18 to 204 s each on 16 vCPUs (AMD EPYC, Intel Xeon).", "rev-vdW-DF2 single point on a slab, with a search for lower electronic states, 4 runs (64 to 78 atoms): 13 to 182 s each on 16 vCPUs (AMD EPYC).", "r²SCAN+rVV10 single point on a slab, with a search for lower electronic states, 2 runs (64 to 78 atoms): 79 to 123 s each on 16 vCPUs (AMD EPYC).", "optB88-vdW single point on a slab, with a search for lower electronic states, 2 runs (64 to 78 atoms): 30 to 71 s each on 16 vCPUs (AMD EPYC, Intel Xeon).", "RPBE single point on a slab, with a search for lower electronic states, 2 runs (64 to 78 atoms): 19 to 48 s each on 16 vCPUs (AMD EPYC, Intel Xeon).", "rev-vdW-DF2 force constants of an adsorbate by finite differences in the DFT code, 3 runs (78 atoms): 291 to 697 s each on 16 vCPUs (AMD EPYC, Intel Xeon)."]}